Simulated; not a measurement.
{"formula": "Ba4Mn3TiO12", "space_group": "R-3m", "property": "effective masses", "method": {"name": "r²SCAN+U without spin–orbit coupling or phonons, as the bare bands' conductivity masses, averaged over each edge's carriers at 300 K", "program": "The DFT code and BoltzTraP2 26.3.1"}, "notes": ["A carrier's mass is the harmonic mean over directions.", "The distance to the next band is the least at one k-point, among the states within 0.1 eV of the edge.", "The moments are held in their order, which a real crystal may have lost at 300 K. Another order, even of nearly the same energy, can halve or double a heavy mass.", "Values are capped at 50 mₑ. A heavier mass is only rough, and the interpolation's noise can make it far too light.", "These masses can depend strongly on the U, and with the same U two codes differed by a quarter in one of our tests. Real carriers in such a crystal may hop as small polarons, which are left out.", "The remaining notes are on the crystal's structure and ground state.", "In our tests on oxides, the gap in r²SCAN with a U missed measured ones by 0.5 eV on average, and was about as often too wide as too narrow.", "r²SCAN+U can choose the wrong magnetic order, or give one to a crystal that really has none."], "caution": "Some of these results are doubtful; see the notes after them.", "values": {"electron_mass_mₑ": 27, "electron_masses_by_direction_mₑ": {"in the ab plane": 18, "along c": "over 50"}, "electron_density_of_states_mass_mₑ": 27, "effective_density_of_conduction_states_at_300_K_per_cm3": 3.5e+21, "distance_to_the_next_conduction_band_of_its_spin_eV": 0.0, "hole_mass_mₑ": 2.8, "hole_masses_by_direction_mₑ": {"in the ab plane": 2.7, "along c": 3.2}, "hole_density_of_states_mass_mₑ": 2.5, "effective_density_of_valence_states_at_300_K_per_cm3": 1e+20, "distance_to_the_next_valence_band_of_its_spin_eV": 0.0}, "structure": {"cell": {"a": 5.667, "c": 27.799}, "sites": [["Ba", "6c", 0, 0, 0.2125], ["Ba", "6c", 0, 0, 0.3729], ["Mn", "3a", 0, 0, 0], ["Mn", "6c", 0, 0, 0.0901], ["Ti", "3b", 0, 0, 0.5], ["O", "18h", 0.1471, 0.8529, 0.956], ["O", "18h", 0.1662, 0.8338, 0.1263]], "relaxed_in": "r²SCAN+U (U = 1.7 eV on Mn and 1.4 eV on Ti)", "starting_structure": "a guess, made by putting other elements into another crystal's structure, and relaxing or resizing it with learned potentials"}, "ground_state": {"method": "r²SCAN+U", "program": "dft", "energy_above_hull_meV_per_atom": 0, "magnetic_order": "antiferromagnetic"}, "notes_on_the_results": {"notes": ["Electrons: 18.4 mₑ in the ab plane and 420 along c, with a harmonic mean of 27.1. Their density-of-states mass, with all bands and valleys, is 27.1 mₑ. At the edge's own wavevector, the next band of its spin lies 0.02 eV higher. Among the states within 0.1 eV of the edge, that vertical distance falls to zero.", "The magnetic cell is twice as large as the crystal's primitive cell. That folds the bands, so the next band can be the same one, brought from another wavevector."], "on_the_method": {"known_error": "We have no test on magnets or on bands as narrow as its electrons', whose masses depend strongly on the functional and the U, and whose real carriers often hop as small polarons."}}, "run_times": {"this_property": ["r²SCAN+U single point with band energies, 7 runs (40 atoms, 100 k-points, spin-polarised): from 49 s (bands at 16 k-points) to 2.8 min (bands at 160 k-points) on 16 vCPUs, summing to 14 min.", "BoltzTraP2, band interpolation and Boltzmann transport (40 atoms, 44 bands, 145 irreducible k-points): 10 s on 4 vCPUs (Intel Xeon).", "Together these used 3.6 vCPU-hours."]}}